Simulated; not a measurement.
{"formula": "Pb3Ga3Ge2SbO14", "space_group": "P321", "property": "dielectric response", "method": {"name": "r²SCAN perturbation theory, at 0 K", "program": "dft", "known_error": "In our tests of r²SCAN on salts of Pb or Bi, without spin–orbit coupling, no electronic permittivity under 10 was compared with a measurement."}, "notes": ["The indices and the reflectance, at normal incidence, hold well below the gap and above the vibrations, and the polarisability is by Clausius and Mossotti's relation. A single permittivity is a mean over directions, and the single index and the reflectance follow from the mean electronic permittivity. The principal indices are listed lowest first, and the birefringence is their spread.", "Tensors have x along a and y in the plane of a and b, and a Born tensor is that of the atom at its site's listed position, with a row for each direction of the field. An element's sites are numbered in the structure's order.", "The listed frequencies are harmonic, at Γ and transverse, with each degenerate set given once. Stability away from Γ wasn't calculated.", "The remaining notes are on the crystal's structure and ground state.", "The gap in r²SCAN is typically 20 to 30% too narrow, by our tests.", "With spin–orbit coupling a gap in r²SCAN is usually too narrow, so it needn't be nearer the real one than the gap without."], "caution": "Some of these results are doubtful; see the notes after them.", "structure": {"cell": {"a": 8.465, "c": 5.126}, "sites": [["Pb", "3e", 0.4207, 0, 0], ["Ga", "3f", 0.7523, 0, 0.5], ["Ge", "2d", "1/3", "2/3", 0.4758], ["Sb", "1a", 0, 0, 0], ["O", "2d", "1/3", "2/3", 0.8114], ["O", "6g", 0.0903, 0.2164, 0.7692], ["O", "6g", 0.1655, 0.7041, 0.3308]], "relaxed_in": "r²SCAN", "starting_structure": "a calculated one from the Materials Cloud three-dimensional crystals database, as copied in the data set Massive Atomic Diversity"}, "values": {"static_permittivity": null, "electronic_permittivity": 4.12, "ionic_permittivity": null, "refractive_index": 2.03, "principal_refractive_indices": [2.02, 2.033, 2.033], "birefringence": 0.013, "reflectance_below_the_gap": 0.115, "electronic_polarisability_Å3_per_formula_unit": 38.7, "static_permittivity_tensor": null, "electronic_permittivity_tensor": [[4.13, 0, 0], [0, 4.13, 0], [0, 0, 4.08]], "born_charges_e": [{"site": "Pb", "mean": 3.35, "tensor": [[3.58, 0, 0], [0, 3.73, -0.06], [0, 0, 2.74]]}, {"site": "Ga", "mean": 3.15, "tensor": [[3.18, 0, 0], [0, 2.93, 0.16], [0, -0.08, 3.34]]}, {"site": "Ge", "mean": 3.2, "tensor": [[2.94, -0.16, 0], [0.16, 2.94, 0], [0, 0, 3.71]]}, {"site": "Sb", "mean": 4.49, "tensor": [[4.53, 0, 0], [0, 4.53, 0], [0, 0, 4.41]]}, {"site": "O1", "mean": -2.19, "tensor": [[-2.08, 0.11, 0], [-0.11, -2.08, 0], [0, 0, -2.41]]}, {"site": "O2", "mean": -2.17, "tensor": [[-2.03, 0.27, 0.6], [0.17, -2.25, 0.28], [0.63, 0.17, -2.23]]}, {"site": "O3", "mean": -2.16, "tensor": [[-2.61, 0.2, -0.01], [0.04, -1.9, -0.18], [-0.04, -0.2, -1.98]]}], "infrared_active_frequencies_cm-1": [12, 33, 59, 81, 87, 93, 102, 128, 144, 144, 154, 184, 214, 221, 228, 244, 275, 295, 309, 318, 352, 442, 458, 484, 484, 510, 541, 636, 658, 700, 746, 764, 797, 823], "permittivity_that_each_adds": null, "other_optical_frequencies_cm-1": [68, 150, 170, 210, 319, 492, 536, 735, 776, 838], "highest_polar_longitudinal_frequency_cm-1": 823}, "ground_state": {"method": "r²SCAN", "program": "dft", "energy_above_hull_meV_per_atom": 0, "magnetic_order": "none"}, "notes_on_the_results": {"notes": ["The static permittivity is too unsure to count as a result. A polar vibration, at 12 cm⁻¹, is too near zero to tell whether the crystal would distort, since for such a vibration a real frequency under 20 cm⁻¹ can't be told from an imaginary one. As calculated, the static permittivity would be 261 in the plane of a and b and 19.5 along c, with a mean of 180. The polar vibrations' mean frequency, weighted by what each adds and taken over inverse squares, is only roughly 12 cm⁻¹.", "The lowest optical vibration's kinetic energy is 78% Pb and 13% O, and the highest one's 95% O."]}, "run_times": {"this_property": ["r²SCAN DFPT Γ-point phonons, permittivity and Born charges with their ground state (23 atoms, 36 k-points, further k-points of its own for the field's response): 69 s on 16 vCPUs (Intel Xeon)."]}}